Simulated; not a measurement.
{"formula": "YOF", "space_group": "P2_1/c", "property": "point defect", "of": {"defect": "F on O's site"}, "method": {"name": "HSE06 supercell at one k-point, with the atoms held where r²SCAN left them after a search in PBEsol, and corrected for its size", "program": "VASP 6.6.1, with our DFT code for the band gap and the permittivities, and pydefect 0.10.1 for the correction", "known_error": "This sort of defect wasn't checked systematically, but donors' levels deeper than 0.1 eV were 0.3 eV from measured ones on average, and anion vacancies' 0.5 eV."}, "notes": ["Charges from +1 to −3 were calculated, in a supercell of 72 atoms whose images lie 10.2 Å apart. There, at one mean-value k-point, away from Γ, VASP relaxed 21 defect structures with PBEsol, and then, with r²SCAN, the best at each charge that the defect held. A relaxation stops, often at its first step in the second functional, once it is predicted to gain under 4 meV more in the first or 8 meV in the second, and that gain is counted. One that runs out of steps may have up to 50 meV left. The size correction (after Kumagai and Oba) uses a static permittivity of 7.5 to 11.3 by axis.", "VASP then ran HSE06 on six of the defect's structures and on the perfect cell, with the atoms held. Those are the states that were stable in r²SCAN or might become so, and the hybrid hasn't tested any other charge. The valence-band top is the perfect cell's highest level, moved by r²SCAN's step from its k-point to the true top, and the gap of 6.7 eV is HSE06's by our DFT code.", "The remaining notes are on the crystal's structure and ground state.", "The gap in r²SCAN is typically 20 to 30% too narrow, by our tests."], "caution": "Some of these results are doubtful; see the notes after them.", "values": {"host_band_gap_eV": 6.66, "stable_charges": [1, -1], "further_charges_may_be_stable": true, "transition_levels": [{"charges": "+1/-1", "above_valence_band_eV": 5.63, "below_conduction_band_eV": 1.02}]}, "structure": {"cell": {"a": 5.607, "b": 5.502, "c": 5.596, "beta": 99.7}, "sites": [["Y", "4e", 0.1953, 0.0245, 0.2863], ["O", "4e", 0.036, 0.7478, 0.51], ["F", "4e", 0.4468, 0.1868, 0.6422]], "relaxed_in": "r²SCAN", "starting_structure": "a calculated one from the Alexandria database"}, "ground_state": {"method": "r²SCAN", "program": "our DFT code", "energy_above_hull_meV_per_atom": 6, "magnetic_order": "none"}, "notes_on_the_results": {"notes": ["The study in r²SCAN has these doubts. At a charge of 0 the electron is loosely trapped. In our tests such ones came out up to 1.1 eV deeper than in HSE06, so that charge's energy and levels aren't settled. A charge more negative than −1 would be unusual for this defect, and isn't counted. Its last electrons may be trapped on the host's atoms beside it. Whether a charge more negative than −1 is stable isn't known, since that turns on an energy that this method can't give. The hybrid ran only on its structures, so a level beside a charge of −2 isn't settled here either.", "As the Fermi level rises through the gap, the defect's charge seems to go from +1 to −1, then −2. (+1/−1) lies 5.63 eV above the valence-band top and 1.02 eV below the conduction-band bottom. It takes more than one electron at once (negative U), and there the charge 0 lies 0.35 eV higher. (−1/−2) isn't settled, and came out 6.59 eV above the valence-band top and 0.07 eV below the conduction-band bottom.", "Counting from the valence-band top, the study from r²SCAN's energies, in the same gap, has (+1/0) at 5.49 eV; (0/−1) at 5.59 eV; (−1/−2) at 6.47 eV; (−2/−3) at 6.60 eV. That study's energy at a charge of 0 isn't plain r²SCAN's, whose self-interaction tends to spread a carrier. The trapped electron's energy is taken from its orbital, as calculated in the same structure without that carrier. Not all of that study's levels are settled.", "At a charge of +1, it has 4 Y at 2.33 to 2.44 Å, 1 F at 2.69 Å and 4 O at 2.70 to 2.76 Å, where O had 4 Y at 2.23 to 2.28 Å, 1 F at 2.72 Å and 4 O at 2.76 to 2.80 Å. At a charge of −1, it has 2 Y at 2.29 to 2.38 Å and 3 F at 2.48 to 2.63 Å, where O had 4 Y at 2.23 to 2.28 Å (of which 4 Y are now 2.95 to 5.33 Å away), and lies 3.1 Å off the site, and one F atom has moved 1.4 Å off its site. At a charge of −2, with one unpaired electron and 74% of the atoms' spin on three Y, it has 2 Y at 2.29 to 2.39 Å and 3 F at 2.48 to 2.64 Å, where O had 4 Y at 2.23 to 2.28 Å (of which 4 Y are now 2.91 to 5.24 Å away), and lies 3.1 Å off the site, and one F atom has moved 1.5 Å off its site.", "With self-interaction taken out, the study in r²SCAN traps an electron 1.17 eV from the conduction-band bottom, at a charge of 0. Methods can differ by half an eV or more on such a carrier, even on one structure.", "That near the conduction-band bottom, and at so high a charge, (−1/−2) may not lie in the gap at all, given the error of the correction for the cell's size.", "At a charge of −1 and −2 it has moved so far that it is really an interstitial beside a vacancy. Only the nearest neighbours are listed, so longer bonds may be left out.", "HSE06 often makes so wide a gap too narrow, by a few tenths of an eV or, in the widest, by over 2 eV, so levels may lie further from one edge or both than is given, and one just inside the true gap may be missed.", "The remaining notes are on the crystal's structure and ground state.", "The crystal lies 6 meV per atom above another structure of this formula, a measured one (COD 2106385) in space group R-3m."]}, "run_times": {"this_property": ["Our DFT code, r²SCAN single point (12 atoms, 60 k-points): 8 s on 4 vCPUs (AMD EPYC).", "Our DFT code, HSE06 single point with band energies (12 atoms, 36 k-points, bands at 5 k-points): 42 s on 16 vCPUs (AMD EPYC).", "Our DFT code, r²SCAN single point with band energies (12 atoms, 126 k-points, bands at 4 k-points): 10 s on 4 vCPUs (AMD EPYC).", "Our DFT code, r²SCAN DFPT Γ-point phonons, permittivity and Born charges with their ground state (12 atoms, 60 k-points, further k-points of its own for the field's response): 19 s on 16 vCPUs (AMD EPYC).", "pydefect, finite-size charge corrections, 32 runs: 2 to 4 s each on 4 vCPUs, summing to 75 s.", "Its runs, timed or not, include those on the perfect crystal, and the semilocal search for the defect's structures."]}}